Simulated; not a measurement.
{"formula": "Hf4PtGe", "space_group": "P4/mcc", "property": "relaxed structure and formation energy", "method": {"name": "r²SCAN", "program": "dft", "known_error": "On alloys and other crystals with few anions or none in our tests, it missed measured formation enthalpies by 0.05 eV per atom and volumes by 1.5% on average. Its competing phases and elements may have used any of our builds. Put on one zero, their energies agreed within 0.13 meV per atom in nine of ten, but about one magnetic run in fifty ended in another state."}, "notes": ["A learned potential took the relaxation's first steps, and DFT finished it. No distortion of lower symmetry was looked for, except any that an order of spins or orbitals brings, so the crystal may be unstable against one.", "The values with spin–orbit coupling rest on a further run, with no atom moved. All the others leave it out.", "The hull is built from a list of measured and predicted phases of these elements, in the same method. Most of those were relaxed by a learned potential and then loosely by DFT, which in a few left the potential's cell as it was.", "In our tests the cohesive energies of 22 transition metals missed by 0.4 eV per atom on average, and a compound carries its elements' errors in proportion.", "The states at the Fermi level are averaged over about 0.1 eV.", "The formation energy is relative to hcp Hf, fcc Pt and diamond Ge.", "Our list of phases has no other structure of this formula, so none was compared."], "structure": {"cell": {"a": 6.594, "c": 5.395}, "sites": [["Hf", "8m", 0.1565, 0.3407, 0], ["Pt", "2a", 0, 0, 0.25], ["Ge", "2c", 0.5, 0.5, 0.25]], "relaxed_in": "r²SCAN", "before_relaxation": {"source": "a calculated one from the Alexandria database", "space_group": "P4/mcc", "cell": {"a": 6.627, "c": 5.4}, "sites": [["Hf", "8m", 0.1559, 0.3415, 0], ["Pt", "2a", 0, 0, 0.25], ["Ge", "2c", 0.5, 0.5, 0.25]]}}, "values": {"formation_energy_eV_per_atom": -0.735, "energy_above_hull_meV_per_atom": 47, "cohesive_energy_eV_per_atom": 6.57, "band_gap_eV": 0.0, "states_at_fermi_level_per_eV_per_atom": 0.83, "unenhanced_sommerfeld_coefficient_mJ_per_K2_per_mol_of_atoms": 1.96, "density_g_per_cm3": 13.9, "volume_Å3_per_atom": 19.55, "magnetic_order": "none", "formation_energy_with_spin_orbit_eV_per_atom": -0.74, "band_gap_with_spin_orbit_eV": 0.0, "states_at_fermi_level_with_spin_orbit_per_eV_per_atom": 0.79, "dimensions_of_bonding": 3, "is_polar": false, "nearest_neighbours_Å": {"Ge–Ge": 2.7, "Pt–Pt": 2.7, "Hf–Pt": 2.82}, "neighbours": {"Hf": "2 Pt at 2.82 Å, 2 Ge at 2.84 Å and 11 Hf at 2.95 to 3.53 Å", "Pt": "2 Pt at 2.70 Å and 8 Hf at 2.82 Å", "Ge": "2 Ge at 2.70 Å and 8 Hf at 2.84 Å"}, "lowest_mixture_of_other_formulas": [{"formula": "Hf2Ge", "space_group": "I4/mcm", "share_of_atoms": 0.5, "formation_energy_eV_per_atom": -0.718, "structure_is_from": "the Materials Project"}, {"formula": "Hf2Pt", "space_group": "Fd-3m", "share_of_atoms": 0.5, "formation_energy_eV_per_atom": -0.846, "structure_is_by_analogy": true}], "energy_above_that_mixture_meV_per_atom": 47}, "notes_on_the_results": {"notes": ["No lower state came from starting with parallel or opposed spins."]}, "run_times": {"relaxation_and_ground_state": ["The learned potential PET-MAD, first guess at the structure, which DFT may not use (12 atoms): 14 s on 4 vCPUs (AMD EPYC).", "r²SCAN single point, 11 runs (12 atoms): from 18 s (128 k-points, light settings) to 72 s (128 k-points, spin-polarised, light settings) on 4 vCPUs (Intel Xeon), summing to 7.8 min.", "r²SCAN single point (24 atoms, 64 k-points, spin-polarised, light settings): 33 s on 16 vCPUs (Intel Xeon).", "r²SCAN relaxation (12 atoms, 160 k-points, 5 steps): 8 s on 16 vCPUs (AMD EPYC).", "r²SCAN single point with band energies (12 atoms, 180 k-points, bands at 100 k-points): 18 s on 16 vCPUs (Intel Xeon).", "r²SCAN single point with density of states (12 atoms, 108 k-points, 864-point k-mesh for the density of states): 15 s on 16 vCPUs (Intel Xeon).", "r²SCAN+SOC single point with density of states (12 atoms, 108 k-points, 864-point k-mesh for the density of states): 55 s on 16 vCPUs (Intel Xeon).", "Together these used 67 vCPU-minutes."]}}